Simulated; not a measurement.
{"formula": "Na2NiMn2O6", "space_group": "C2/m", "property": "Bader charges", "method": {"name": "r²SCAN+U (U = 2.4 eV on Ni and 1.7 eV on Mn), with Bader's analysis of the density", "program": "our DFT code", "known_error": "In our tests on over 100 crystals, our DFT code's and VASP's mean charges of an element differed by 0.01 e in the median, and by about 0.3 e at most, in perchlorates, where our DFT code's match a calculation with all the electrons."}, "notes": ["A Bader charge is not an oxidation state: in a salt it's usually smaller, and in an alloy it also counts how the atoms share the space.", "Our own script averages the atoms' charges, and gives any maximum of the density on a bond between two like atoms of a non-metal or metalloid to those atoms.", "The remaining notes are on the crystal's structure and ground state.", "In our tests on oxides, the gap in r²SCAN with a U missed measured ones by 0.5 eV on average, and was about as often too wide as too narrow.", "r²SCAN+U can choose the wrong magnetic order, or give one to a crystal that really has none."], "caution": "The crystal's structure or ground state is in some doubt; see the notes after the results.", "values": {"mean_charges_e": {"Na": 0.88, "Ni": 1.29, "Mn": 1.98, "O": -1.17}, "mean_basin_volumes_Å3": {"Na": 8.0, "Ni": 8.7, "Mn": 6.7, "O": 13.3}}, "structure": {"cell": {"a": 5.001, "b": 8.756, "c": 5.623, "beta": 106.14}, "sites": [["Na", "4g", 0, 0.1607, 0], ["Ni", "2c", 0, 0, 0.5], ["Mn", "4h", 0, 0.3347, 0.5], ["O", "4i", 0.2914, 0, 0.3111], ["O", "8j", 0.2342, 0.1798, 0.689]], "relaxed_in": "r²SCAN+U (U = 2.4 eV on Ni and 1.7 eV on Mn)", "starting_structure": "a guess, made by putting other elements into another crystal's structure, and relaxing or resizing it with learned potentials"}, "ground_state": {"method": "r²SCAN+U", "program": "our DFT code", "energy_above_hull_meV_per_atom": 0, "magnetic_order": "ferrimagnetic", "kind_of_order_is_decided_in_this_method": false}, "notes_on_the_results": {"notes": ["The remaining notes are on the crystal's structure and ground state.", "The magnetic order is undecided, since the lowest states are too close to rank with confidence.", "The gap depends on the order: in r²SCAN+U and on the same k-points, another state, with opposed spins and no net moment, has a gap that is 0.09 eV wider."]}, "run_times": {"this_property": ["Our DFT code, r²SCAN+U single point with Bader charges (11 atoms, 360 k-points, spin-polarised): 23 s on 16 vCPUs (AMD EPYC)."]}}